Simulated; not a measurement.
{"formula": "FeRhPtGa", "space_group": "I-4m2", "property": "magnetocrystalline anisotropy and orbital moments", "method": {"name": "r²SCAN with spin–orbit coupling, in the projected form, by second variation, summed by tetrahedra", "program": "dft", "known_error": "On 20 ferromagnetic metals in our tests, given their measured structures and orders, it had the measured easy direction for 16 and the anisotropy constant within a factor of two for 10, but another order can reverse its sign. r²SCAN has no unique form for spins that can tilt. On 60 random magnets with small cells, in the DFT code but with smearing, older PAW data and coarser k-meshes, the spin–orbit part in its multicollinear form, which we trust less, differed from the projected form's by a median of 21%, and had the other sign for 6. In the projected form, second variation came within 10% of self-consistent runs for 56 of the 58 of those that had both."}, "notes": ["With so heavy an element, second variation can be a third off a self-consistent result.", "The remaining notes are on the crystal's structure and ground state.", "r²SCAN puts the magnetic metals Cr, Fe and Co too low in energy beside many of their compounds, so one that has been made can seem unstable, most of all where that element is among its competing phases.", "r²SCAN can give a metal moments that are too large, or that the real one lacks, and can choose the wrong order."], "structure": {"cell": {"a": 3.997, "c": 6.94}, "sites": [["Fe", "2a", 0, 0, 0], ["Rh", "2c", 0, 0.5, 0.25], ["Pt", "2d", 0, 0.5, 0.75], ["Ga", "2b", 0, 0, 0.5]], "relaxed_in": "r²SCAN", "starting_structure": "a calculated one from the Alexandria database"}, "values": {"anisotropy_constant_MJ_per_m3": -5.64, "anisotropy_energy_meV_per_magnetic_atom": -2.0, "easy_plane_at_right_angles_to": "c", "direction_is_clear_of_the_k_point_error": true, "field_that_turns_it_out_of_the_plane_T": 16, "spin_magnetisation_T": 0.86, "orbital_moments_μB": {"spins along c": {"Fe": 0.064, "Rh": 0.012, "Pt": 0.073, "Ga": -0.003}, "spins along a": {"Fe": 0.057, "Rh": 0.028, "Pt": 0.053, "Ga": -0.002}}}, "ground_state": {"method": "r²SCAN", "program": "dft", "energy_above_hull_meV_per_atom": 9, "magnetic_order": "ferromagnetic"}, "notes_on_the_results": {"notes": ["Spin–orbit coupling is added to the collinear state by second variation. In r²SCAN the spin moments within atomic spheres are Fe 3.39, Rh 0.54, Pt 0.27 μB. The magnetic atoms are taken to be those of Fe.", "The spins lie in the plane at right angles to c. Along c they cost 1.95 meV per magnetic atom more, so K = −5.64 MJ/m³, to within about 0.16 from the k-points and how they are summed.", "In meV per magnetic atom, the energy along a less that along c is made of −1.92 from spin–orbit coupling in second variation with smearing, −0.04 from removing the smearing and +0.01 from the dipolar fields between the atoms (without a sample's shape). Half the change in each element's spin–orbit energy is Fe −0.01, Rh −0.71, Pt −1.12, Ga −0.03. That splits what two elements cause together equally between them, and would add up to the first part if second order were exact.", "Orbital moments are means over a site's atoms, projected on orthogonalised (Löwdin) atomic orbitals, in second variation, and positive where parallel to the atom's spin.", "As a magnet it has no easy axis, and so no magnetic hardness.", "The dipolar part is summed over the spin density of the run without spin–orbit coupling. It leaves out each atom's field on itself, taking an atom to be all the points that lie nearest to it.", "In its projected form, r²SCAN sees the spin density only along the direction that is being tested, so a tilt of the spins away from that direction has no exchange field.", "The finest k-mesh has 6,561 points. The directions' energies are summed on it by tetrahedra, which have no smearing but converge more slowly with the k-mesh. The density, the spin and orbital moments and the elements' shares have a Gaussian smearing of 0.1 eV. The PAW data and the cutoff, of 627 eV, are the defaults of the DFT code.", "The anisotropy is for 0 K, and includes the dipolar energy. We haven't tested the orbital moments against measurements. The anisotropy belongs to the distorted crystal, and can be quite different in space group F-43m, with which the relaxation began.", "The remaining notes are on the crystal's structure and ground state.", "The crystal's relaxation began in space group F-43m with 4 atoms in the primitive cell, and didn't keep that symmetry."]}, "run_times": {"this_property": ["r²SCAN single point (16 atoms, 243 k-points, spin-polarised): 28 s on 8 vCPUs (Intel Xeon).", "NumPy and SciPy, dipolar sum over the spin density: 4 s on 8 vCPUs (Intel Xeon).", "r²SCAN single point with force-theorem magnetic anisotropy, continued from the converged state, 2 runs (16 atoms, 243 k-points, spin-polarised): 8.7 min (1,944-point k-mesh for the non-self-consistent bands) and 26 min (6,561-point k-mesh for the non-self-consistent bands) on 8 vCPUs (Intel Xeon).", "Together these used 4.6 vCPU-hours."]}}